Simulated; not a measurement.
{"formula": "AgHg2GaS4", "space_group": "I-42m", "property": "point defect", "of": {"defect": "F on S's site"}, "method": {"name": "r²SCAN supercell at one k-point, searched from several starting structures in PBEsol, corrected for its size, and set against HSE06's band edges", "program": "VASP 6.6.1, with our DFT code for the band edges and the permittivity, and pydefect 0.10.1 for the correction", "known_error": "Twenty donors' levels were 0.15 eV from measured ones on average, but the seven deeper than 0.1 eV were 0.4 off and the worst 1.4; formation energies were 0.5 eV off for Schottky and Frenkel pairs, nearly all in halides, and a like calculation of neutral oxygen vacancies was 0.8 eV off."}, "notes": ["The remaining notes are on the crystal's structure and ground state.", "r²SCAN puts Cu's and Ag's filled d levels too high, so such a compound's gap is typically 0.6 to 1.1 eV too narrow, and can close."], "caution": "Some of these results are doubtful; see the notes after them.", "structure": {"cell": {"a": 5.841, "c": 11.124}, "sites": [["Ag", "2a", 0, 0, 0], ["Hg", "4d", 0, 0.5, 0.25], ["Ga", "2b", 0, 0, 0.5], ["S", "8i", 0.2304, 0.2304, 0.3856]], "relaxed_in": "r²SCAN", "starting_structure": "a calculated one, made by putting other elements into a structure from the Materials Project or the Crystallography Open Database and relaxing it with the learned potential PET-OMat"}, "values": {"host_band_gap_eV": 1.19, "stable_charges": [1, -1], "further_charges_may_be_stable": true, "transition_levels": [{"charges": "+1/-1", "above_valence_band_eV": 1.18, "below_conduction_band_eV": 0.01}], "formation_energy_with_fermi_level_at_valence_band_top_eV": {"+1": -0.18, "-1": 2.19}, "formation_energy_with_fermi_level_in_mid_gap_eV": 0.42, "growth_for_these_energies": {"favours_the_defect": "most", "chemical_potentials_from_elements_at_0_K_eV": {"F": -3.35, "S": -0.48}, "in_equilibrium_with": ["the phases into which the crystal would decompose, in its place", "elemental Ag", "elemental Hg", "solid HgS from the Materials Project", "solid AgGaS₂ from the Materials Project", "solid GaF₃ from the Materials Project"]}}, "ground_state": {"method": "r²SCAN", "program": "our DFT code", "energy_above_hull_meV_per_atom": 18, "magnetic_order": "none"}, "notes_on_the_results": {"notes": ["Charges from +1 to −1 were calculated, in a supercell of 48 atoms whose images lie 10.8 Å apart. There, at one mean-value k-point, away from Γ, VASP relaxed twelve defect structures with PBEsol, and then, with r²SCAN, the best at each charge that the defect held. A relaxation stops, often at its first step in the second functional, once it is predicted to gain under 4 meV more in the first or 8 meV in the second, and that gain is counted. One that runs out of steps may have up to 50 meV left. The size correction (after Kumagai and Oba) uses a static permittivity of 13.5 to 19.1 by axis, from our DFT code's perturbation theory with r²SCAN. That functional gives this crystal a direct gap of only 0.53 eV, so the permittivity is a rough one, from a coarse k-mesh that avoids the points of high symmetry.", "Aligned by the mean electrostatic potential, HSE06's valence-band top lies 0.43 eV below r²SCAN's, and its conduction-band bottom 0.24 eV above r²SCAN's, whose gap is 0.52 eV with the supercell's settings. These values leave out spin–orbit coupling, which hardly changes the ground state's gap. Unless it is said below, a deep level stays put while those edges move, so its depth changes by that edge's shift.", "The level (+1/−1) takes more than one electron at once, but there the charge 0 lies 0.00 eV higher by a hydrogen-like estimate, so near that a negative U isn't shown.", "At a charge of +1, it has 1 Ga at 1.81 Å, where S had 1 Ga at 2.29 Å, 1 Ag at 2.56 Å and 2 Hg at 2.56 Å (of which 1 Ag is now 3.48 Å away and 2 Hg are now 3.16 to 3.25 Å away), and lies 0.5 Å off the site. At a charge of −1, it has 1 Ga at 1.83 Å and 1 Ag at 2.73 Å, where S had 1 Ga at 2.29 Å, 1 Ag at 2.56 Å and 2 Hg at 2.56 Å (of which 2 Hg are now 2.86 to 2.94 Å away), and lies 1.1 Å off the site, and 2 Hg atoms have moved 0.7 to 0.8 Å towards the defect's site.", "These energies put the crystal 18 meV per atom above its competing phases of other formulas, which is within the functional's error, so it is taken as level with them, which narrows the chemical potentials' range or fixes them.", "F₂ is taken as no richer than at 1000 K and 1 bar, and all else is at 0 K. With the Fermi level less than 0.18 eV above the valence-band top its energy is below zero, so it would form until it had pushed the Fermi level back.", "The level (+1/−1) lies inside r²SCAN's own conduction band, and would leave the gap if it moved with that edge to HSE06's. The level (+1/−1) lies so near the conduction-band bottom that the charge −1 may not be stable. Only the nearest neighbours are listed, so longer bonds may be left out."]}, "run_times": {"this_property": ["Our DFT code, HSE06 single point with band energies (8 atoms, 75 k-points, bands at 1 k-point): 32 s on 16 vCPUs (AMD EPYC).", "Our DFT code, r²SCAN single point with band energies (8 atoms, 5×5×5 k-mesh, bands at 4 k-points): 8 s on 4 vCPUs (AMD EPYC).", "Our DFT code, r²SCAN DFPT permittivity and Born charges with their ground state (8 atoms, 75 k-points): 8.0 min on 4 vCPUs (AMD EPYC).", "Our DFT code, r²SCAN DFPT Γ-point phonons with their ground state (8 atoms, 75 k-points): 7.8 min on 16 vCPUs (AMD EPYC).", "pydefect, finite-size charge corrections, 11 runs: 2 s each on 4 vCPUs (Intel Xeon), summing to 22 s.", "Its runs, timed or not, include those on the perfect crystal, and any on an element, but not those behind its hull of competing phases."]}}